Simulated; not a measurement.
{"formula": "Y3RhIn3Sn2", "space_group": "P-62m", "property": "electric field gradients and quadrupole couplings", "method": {"name": "r²SCAN", "program": "dft", "known_error": "In our tests on 74 crystals, 83 quadrupole couplings of various elements lay typically 10% from the measured ones, and within 25% four times in five, though small ones can be far off."}, "notes": ["The gradients are for atoms at rest. Vzz is the tensor's principal value of largest size. A coupling is the size of eQVzz/h, for the isotope's tabulated quadrupole moment Q (Stone, IAEA, INDC(NDS)-0833, 2021).", "Spin–orbit coupling is left out, which can move the gradients at and beside In and Sn. In our tests it moved some heavy elements' by next to nothing, and Bi's in Bi₂Se₃ by over half."], "caution": "Some of these results are doubtful; see the notes after them.", "structure": {"cell": {"a": 7.525, "c": 4.407}, "sites": [["Y", "3f", 0.3914, 0, 0], ["Rh", "1a", 0, 0, 0], ["In", "3g", 0.766, 0, 0.5], ["Sn", "2d", "1/3", "2/3", 0.5]], "relaxed_in": "r²SCAN", "starting_structure": "a calculated one from the Alexandria database"}, "values": {"sites": {"Y": {"Vzz_1e21_V_per_m2": 2.11, "asymmetry": 0.51}, "Rh": {"Vzz_1e21_V_per_m2": 3.57, "asymmetry": 0.0}, "In": {"Vzz_1e21_V_per_m2": -15.1, "asymmetry": 0.07, "Vzz_axis": "along c", "isotope": "115In", "quadrupole_coupling_size_MHz": 281, "highest_NQR_line_MHz": 46.9}, "Sn": {"Vzz_1e21_V_per_m2": -15.0, "asymmetry": 0.0}}}, "ground_state": {"method": "r²SCAN", "program": "dft", "energy_above_hull_meV_per_atom": 0, "magnetic_order": "none"}, "notes_on_the_results": {"notes": ["By Löwdin's projections, In's p orbital along the axis of Vzz holds 0.93 electrons, and the two across it 0.67 each on average. These counts move charge from anions to cations, so they compare only between sites with like neighbours, and to about 0.03 electron. In our tests such counts followed large changes of a gradient, but not always those of about 10%.", "At Y, Rh and Sn, a coarser mesh of k-points may change the gradient by up to a quarter, or by 0.04 × 10²¹ V/m² where it is small."]}, "run_times": {"this_property": ["r²SCAN single point with electric field gradients (9 atoms, 2,299 k-points): 19 s on 16 vCPUs (AMD EPYC).", "r²SCAN single point with electric field gradients (9 atoms, 1,215 k-points): 45 s on 4 vCPUs (AMD EPYC).", "r²SCAN single point (9 atoms, 539 k-points): 35 s on 4 vCPUs (AMD EPYC).", "Together these used 10 vCPU-minutes."]}}